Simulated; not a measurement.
{"formula": "Zr3Au4Ge2", "space_group": "P-62m", "property": "relaxed structure and formation energy", "method": {"name": "r²SCAN", "program": "our DFT code", "known_error": "On alloys and other crystals with few anions or none in our tests, it missed measured formation enthalpies by 0.05 eV per atom and volumes by 1.5% on average. Its competing phases and elements may have used any of our builds. Put on one zero, their energies agreed within 0.13 meV per atom in nine of ten, but about one magnetic run in fifty ended in another state."}, "notes": ["A learned potential took the relaxation's first steps, and DFT finished it. No distortion of lower symmetry was looked for, except any that an order of spins or orbitals brings, so the crystal may be unstable against one.", "The values with spin–orbit coupling rest on a further run, with no atom moved. All the others leave it out. In our tests on six compounds, our DFT code and VASP differed by 0.01 eV per atom on average in the coupling's effect on the formation energy.", "The hull is built from a list of measured and predicted phases of these elements, in the same method. Most of those were relaxed by a learned potential and then loosely by DFT, which in a few left the potential's cell as it was.", "In our tests the cohesive energies of 22 transition metals missed by 0.4 eV per atom on average, and a compound carries its elements' errors in proportion.", "The states at the Fermi level are averaged over about 0.1 eV.", "A label such as Au1 counts that element's sites, in the structure's order.", "The formation energy is relative to ω-Zr (lower in r²SCAN than its usual form), fcc Au and diamond Ge.", "Our list of phases has no other structure of this formula, so none was compared."], "values": {"formation_energy_eV_per_atom": -0.61, "energy_above_hull_meV_per_atom": 44, "cohesive_energy_eV_per_atom": 4.89, "band_gap_eV": 0.0, "states_at_fermi_level_per_eV_per_atom": 0.41, "unenhanced_sommerfeld_coefficient_mJ_per_K2_per_mol_of_atoms": 0.97, "density_g_per_cm3": 11.98, "volume_Å3_per_atom": 18.58, "magnetic_order": "none", "formation_energy_with_spin_orbit_eV_per_atom": -0.64, "band_gap_with_spin_orbit_eV": 0.0, "states_at_fermi_level_with_spin_orbit_per_eV_per_atom": 0.39, "dimensions_of_bonding": 3, "is_polar": false, "nearest_neighbours_Å": {"Au–Ge": 2.55, "Au–Au": 2.76, "Zr–Au": 2.83}, "neighbours": {"Zr": "7 Au (1 at 2.83, 2 at 2.98 and 4 at 3.19 Å), 4 Ge at 2.90 Å and 4 Zr at 3.67 Å", "Au1": "6 Au at 2.76 Å and 3 Zr at 2.83 Å", "Au2": "2 Ge at 2.55 Å, 2 Au at 2.76 Å and 6 Zr (2 at 2.98 and 4 at 3.19 Å)", "Ge": "3 Au at 2.55 Å and 6 Zr at 2.90 Å"}, "shortest_distances_of_other_pairs_Å": {"Ge–Ge": 3.96}, "lowest_mixture_of_other_formulas": [{"formula": "ZrAu3", "space_group": "Pmmn", "share_of_atoms": 0.593, "formation_energy_eV_per_atom": -0.548, "structure_is_from": "the Materials Project"}, {"formula": "ZrGe", "space_group": "Pnma", "share_of_atoms": 0.296, "formation_energy_eV_per_atom": -0.875, "structure_is_from": "the Materials Project"}, {"formula": "ZrGe2", "space_group": "Cmcm", "share_of_atoms": 0.111, "formation_energy_eV_per_atom": -0.625, "structure_is_from": "the Materials Project"}], "energy_above_that_mixture_meV_per_atom": 44}, "structure": {"cell": {"a": 6.981, "c": 3.963}, "sites": [["Zr", "3f", 0.4052, 0, 0], ["Au", "1a", 0, 0, 0], ["Au", "3g", 0.7247, 0, 0.5], ["Ge", "2d", "1/3", "2/3", 0.5]], "relaxed_in": "r²SCAN", "before_relaxation": {"source": "a guess, made by putting other elements into another crystal's structure, and relaxing or resizing it with learned potentials", "space_group": "P-62m", "cell": {"a": 7.05, "c": 3.879}, "sites": [["Zr", "3f", 0.4014, 0, 0], ["Au", "1a", 0, 0, 0], ["Au", "3g", 0.7236, 0, 0.5], ["Ge", "2d", "1/3", "2/3", 0.5]]}}, "notes_on_the_results": {"notes": ["The relaxed crystal is itself among the listed phases, one built by analogy with a form of Zr₃Cu₄Ge₂.", "No lower state came from starting with parallel or opposed spins."]}, "run_times": {"relaxation_and_ground_state": ["The learned potential PET-MAD, first guess at the structure, which DFT may not use (9 atoms): 13 s on 4 vCPUs (AMD EPYC).", "Our DFT code, r²SCAN single point, 11 runs: from 9 s (9 atoms, 225 k-points, light settings) to 32 s (18 atoms, 5×5×5 k-mesh, spin-polarised, light settings) on 4 vCPUs (AMD EPYC), summing to 3.2 min.", "Our DFT code, r²SCAN single point, 3 runs (18 atoms, spin-polarised, light settings): from 25 s (162 k-points) to 35 s (180 k-points) on 16 vCPUs (AMD EPYC), summing to 88 s.", "Our DFT code, r²SCAN relaxation (9 atoms, 270 k-points, 4 steps): 33 s on 4 vCPUs (AMD EPYC).", "Our DFT code, r²SCAN single point with band energies (9 atoms, 360 k-points, bands at 144 k-points): 14 s on 16 vCPUs (AMD EPYC).", "Our DFT code, r²SCAN single point with density of states (9 atoms, 200 k-points, 1,600-point k-mesh for the density of states): 29 s on 4 vCPUs (AMD EPYC).", "Our DFT code, r²SCAN+SOC single point with density of states (9 atoms, 200 k-points, 1,600-point k-mesh for the density of states): 30 s on 16 vCPUs (AMD EPYC).", "Together these used 53 vCPU-minutes."]}}